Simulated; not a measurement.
{"material": "amorphous NdScO₃ on 4H-SiC", "family": "amorphous insulators on GaN and silicon carbide", "design": {"channel": "4H-SiC", "host": "Sc", "guest": "Nd", "share": 0.5, "nitrogen": 0}, "what": "one periodic stack of amorphous NdScO₃ and 4H-SiC(0001), with two interfaces", "formula": "Nd19Sc19C120H24O69Si120", "method": "Quenched from the melt with the learned potential PET-MAD, and partly relaxed in r²SCAN (our DFT code) with the channel's inner planes held. The barriers use this stack's line-up, HSE06 edges for the channel, and dielectric-dependent PBE0 edges for the vibrating glass. The channel is two mirrored halves, whose backs are capped with hydrogen and face each other across a gap.", "check_against_measurements": {"summary": "Barriers for holes were compared with 18 photoemission values from three groups, mostly of simple oxides on GaN. A change of insulator within one group's values was 0.63 eV off, against 1.03 eV for predicting no change, but among the metal oxides alone it was hardly better than predicting no change. Barriers for electrons failed the same check (1.6 eV off, no better than no change), and oxynitrides, the interface's own dipole and the other properties are unchecked.", "properties": {"barrier for holes": {"bar": "missed, with an error in a change of 0.63 eV, where 0.5 was allowed and predicting no change gives 1.03", "least_change_taken_as_resolved": "0.65 eV"}}, "failed": {"barrier for electrons": "an error in a change of 1.63 eV, against a bar of 0.50 and 1.60 for predicting no change"}}, "known_limit": "Against 12 measured cases on GaN and SiC, ten of this method's conduction edges were within about 0.8 eV, as often high as low. MgO's was about 3 eV too low, and that of an oxide of Al and Ti 1.5 eV too high. So a change in the barrier for electrons between insulators was no better than predicting none. Where our DFT code holds a lanthanide's 4f shell in the core, it uses pslibrary's PAW files with an added f projector. That projector was set by agreement with VASP, so a repeat in VASP isn't wholly independent.", "caveats": ["The learned potential treated Nd as La. DFT has Nd with its 4f shell in the core, so the edges leave out any 4f levels.", "By our own rule, a cell is partly crystallised if its cations' strongest Bragg peak is over half a perfect crystal's. Glassy ones have 0.15 to 0.4 of it, and some lie between.", "The hybrid's gaps of these glasses can miss those of real films by about 2 eV either way. Silica's is 9.9 eV against a measured 8.9 (Afanas'ev and Stesmans, 2000), and MgO's barriers on GaN are 2.3 eV for holes and 0.1 for electrons, against a measured 1.2 and 2.8 (Supardan and colleagues, 2019)."], "quench_ps": 13.8, "partly_crystallised": false, "strongest_bragg_peak_of_the_cations": 0.331, "barriers_ev": {"electrons": -0.306, "holes": 2.53}, "r2scan_gap_at_one_k_point_ev": 2.032, "largest_force_left_ev_angstrom": 0.239, "structure_from_learned_potential": {"lattice_angstrom": [[9.228, 5.328, 0.0], [-9.228, 5.328, 0.0], [0.0, 0.0, 46.185]], "sites_fractional": [["Si", 0.001, 0.5001, 0.5939], ["Si", 0.166, 0.8329, 0.5923], ["Si", 0.9974, 0.9971, 0.5939], ["Si", 0.1698, 0.3334, 0.595], ["Si", 0.3345, 0.6699, 0.5929], ["Si", 0.3332, 0.1655, 0.5942], ["Si", 0.5029, 0.5045, 0.5937], ["Si", 0.6649, 0.8381, 0.5932], ["Si", 0.4974, 0.9993, 0.5948], ["Si", 0.6684, 0.3345, 0.5948], ["Si", 0.8351, 0.6674, 0.5924], ["Si", 0.8337, 0.1679, 0.5945], ["C", 0.1656, 0.6657, 0.5796], ["C", 0.3336, 0.0003, 0.5801], ["C", 0.1665, 0.1658, 0.5808], ["C", 0.3341, 0.5008, 0.5803], ["C", 0.4995, 0.8361, 0.5795], ["C", 0.5011, 0.3346, 0.5809], ["C", 0.6686, 0.671, 0.5801], ["C", 0.8333, 0.0024, 0.5801], ["C", 0.6661, 0.1666, 0.5811], ["C", 0.8341, 0.4992, 0.58], ["C", 0.0003, 0.8336, 0.5791], ["C", 0.0015, 0.3333, 0.5812], ["Si", 0.1661, 0.6661, 0.5388], ["Si", 0.3337, 0.0002, 0.539], ["Si", 0.1667, 0.1667, 0.5394], ["Si", 0.3332, 0.4997, 0.5392], ["Si", 0.4999, 0.8342, 0.5388], ["Si", 0.5001, 0.3334, 0.5394], ["Si", 0.6668, 0.6675, 0.539], ["Si", 0.8333, 0.0007, 0.5391], ["Si", 0.6664, 0.1664, 0.5395], ["Si", 0.8334, 0.4995, 0.539], ["Si", 0.0, 0.8336, 0.5386], ["Si", 0.0002, 0.3331, 0.5394], ["C", 0.1667, 0.5, 0.5253], ["C", 0.3333, 0.8333, 0.5253], ["C", 0.1667, 1.0, 0.5253], ["C", 0.3333, 0.3333, 0.5253], ["C", 0.5, 0.6667, 0.5253], ["C", 0.5, 0.1667, 0.5253], ["C", 0.6667, 0.5, 0.5253], ["C", 0.8333, 0.8333, 0.5253], ["C", 0.6667, 1.0, 0.5253], ["C", 0.8333, 0.3333, 0.5253], ["C", 0.0, 0.6667, 0.5253], ["C", 0.0, 0.1667, 0.5253], ["Si", 0.1667, 0.5, 0.4843], ["Si", 0.3333, 0.8333, 0.4843], ["Si", 0.1667, 1.0, 0.4843], ["Si", 0.3333, 0.3333, 0.4843], ["Si", 0.5, 0.6667, 0.4843], ["Si", 0.5, 0.1667, 0.4843], ["Si", 0.6667, 0.5, 0.4843], ["Si", 0.8333, 0.8333, 0.4843], ["Si", 0.6667, 1.0, 0.4843], ["Si", 0.8333, 0.3333, 0.4843], ["Si", 0.0, 0.6667, 0.4843], ["Si", 0.0, 0.1667, 0.4843], ["C", 0.1667, 0.6667, 0.4707], ["C", 0.3333, 0.0, 0.4707], ["C", 0.1667, 0.1667, 0.4707], ["C", 0.3333, 0.5, 0.4707], ["C", 0.5, 0.8333, 0.4707], ["C", 0.5, 0.3333, 0.4707], ["C", 0.6667, 0.6667, 0.4707], ["C", 0.8333, 0.0, 0.4707], ["C", 0.6667, 0.1667, 0.4707], ["C", 0.8333, 0.5, 0.4707], ["C", 0.0, 0.8333, 0.4707], ["C", 0.0, 0.3333, 0.4707], ["Si", 0.1667, 0.6667, 0.4298], ["Si", 0.3333, 0.0, 0.4298], ["Si", 0.1667, 0.1667, 0.4298], ["Si", 0.3333, 0.5, 0.4298], ["Si", 0.5, 0.8333, 0.4298], ["Si", 0.5, 0.3333, 0.4298], ["Si", 0.6667, 0.6667, 0.4298], ["Si", 0.8333, 0.0, 0.4298], ["Si", 0.6667, 0.1667, 0.4298], ["Si", 0.8333, 0.5, 0.4298], ["Si", 0.0, 0.8333, 0.4298], ["Si", 0.0, 0.3333, 0.4298], ["C", 1.0, 0.5, 0.4163], ["C", 0.1667, 0.8333, 0.4163], ["C", 0.0, 0.0, 0.4163], ["C", 0.1667, 0.3333, 0.4163], ["C", 0.3333, 0.6667, 0.4163], ["C", 0.3333, 0.1667, 0.4163], ["C", 0.5, 0.5, 0.4163], ["C", 0.6667, 0.8333, 0.4163], ["C", 0.5, 1.0, 0.4163], ["C", 0.6667, 0.3333, 0.4163], ["C", 0.8333, 0.6667, 0.4163], ["C", 0.8333, 0.1667, 0.4163], ["Si", 1.0, 0.5, 0.3753], ["Si", 0.1667, 0.8333, 0.3753], ["Si", 0.0, 0.0, 0.3753], ["Si", 0.1667, 0.3333, 0.3753], ["Si", 0.3333, 0.6667, 0.3753], ["Si", 0.3333, 0.1667, 0.3753], ["Si", 0.5, 0.5, 0.3753], ["Si", 0.6667, 0.8333, 0.3753], ["Si", 0.5, 1.0, 0.3753], ["Si", 0.6667, 0.3333, 0.3753], ["Si", 0.8333, 0.6667, 0.3753], ["Si", 0.8333, 0.1667, 0.3753], ["C", 0.1667, 0.6667, 0.3616], ["C", 0.3333, 0.0, 0.3616], ["C", 0.1667, 0.1667, 0.3616], ["C", 0.3333, 0.5, 0.3616], ["C", 0.5, 0.8333, 0.3616], ["C", 0.5, 0.3333, 0.3616], ["C", 0.6667, 0.6667, 0.3616], ["C", 0.8333, 0.0, 0.3616], ["C", 0.6667, 0.1667, 0.3616], ["C", 0.8333, 0.5, 0.3616], ["C", 0.0, 0.8333, 0.3616], ["C", 0.0, 0.3333, 0.3616], ["H", 0.1667, 0.6667, 0.3385], ["H", 0.3333, 0.0, 0.3385], ["H", 0.1667, 0.1667, 0.3385], ["H", 0.3333, 0.5, 0.3385], ["H", 0.5, 0.8333, 0.3385], ["H", 0.5, 0.3333, 0.3385], ["H", 0.6667, 0.6667, 0.3385], ["H", 0.8333, 0.0, 0.3385], ["H", 0.6667, 0.1667, 0.3385], ["H", 0.8333, 0.5, 0.3385], ["H", 0.0, 0.8333, 0.3385], ["H", 0.0, 0.3333, 0.3385], ["Si", 0.0033, 0.5044, 0.001], ["Si", 0.167, 0.8331, 0.0004], ["Si", 0.9992, 0.0026, 0.9995], ["Si", 0.1658, 0.3341, 0.0002], ["Si", 0.3347, 0.6674, 0.9997], ["Si", 0.3326, 0.1716, 0.9994], ["Si", 0.504, 0.5049, 0.9991], ["Si", 0.6651, 0.8355, 0.9995], ["Si", 0.4963, 0.0016, 0.9996], ["Si", 0.6667, 0.3345, 0.9993], ["Si", 0.8343, 0.6671, 0.999], ["Si", 0.8282, 0.1679, 0.0003], ["C", 0.1693, 0.6689, 0.0144], ["C", 0.3312, 0.0027, 0.0132], ["C", 0.165, 0.1674, 0.0138], ["C", 0.3343, 0.5006, 0.0132], ["C", 0.4994, 0.8352, 0.0134], ["C", 0.5011, 0.3363, 0.013], ["C", 0.6696, 0.6708, 0.0129], ["C", 0.8324, 0.0019, 0.0132], ["C", 0.6636, 0.1675, 0.0137], ["C", 0.8339, 0.5016, 0.0135], ["C", 0.9996, 0.8351, 0.0126], ["C", 0.9983, 0.334, 0.0133], ["Si", 0.1674, 0.6672, 0.0548], ["Si", 0.3331, 0.0006, 0.0543], ["Si", 0.1664, 0.1666, 0.0545], ["Si", 0.3337, 0.5, 0.0542], ["Si", 0.4999, 0.8336, 0.0543], ["Si", 0.5002, 0.3338, 0.0541], ["Si", 0.6672, 0.6673, 0.0541], ["Si", 0.8331, 0.0002, 0.0543], ["Si", 0.666, 0.1668, 0.0544], ["Si", 0.8331, 0.5003, 0.0544], ["Si", 0.9997, 0.8336, 0.0541], ["Si", 0.9996, 0.3333, 0.0545], ["C", 0.1667, 0.5, 0.068], ["C", 0.3333, 0.8333, 0.068], ["C", 0.1667, 1.0, 0.068], ["C", 0.3333, 0.3333, 0.068], ["C", 0.5, 0.6667, 0.068], ["C", 0.5, 0.1667, 0.068], ["C", 0.6667, 0.5, 0.068], ["C", 0.8333, 0.8333, 0.068], ["C", 0.6667, 1.0, 0.068], ["C", 0.8333, 0.3333, 0.068], ["C", 0.0, 0.6667, 0.068], ["C", 0.0, 0.1667, 0.068], ["Si", 0.1667, 0.5, 0.109], ["Si", 0.3333, 0.8333, 0.109], ["Si", 0.1667, 1.0, 0.109], ["Si", 0.3333, 0.3333, 0.109], ["Si", 0.5, 0.6667, 0.109], ["Si", 0.5, 0.1667, 0.109], ["Si", 0.6667, 0.5, 0.109], ["Si", 0.8333, 0.8333, 0.109], ["Si", 0.6667, 1.0, 0.109], ["Si", 0.8333, 0.3333, 0.109], ["Si", 0.0, 0.6667, 0.109], ["Si", 0.0, 0.1667, 0.109], ["C", 0.1667, 0.6667, 0.1227], ["C", 0.3333, 0.0, 0.1227], ["C", 0.1667, 0.1667, 0.1227], ["C", 0.3333, 0.5, 0.1227], ["C", 0.5, 0.8333, 0.1227], ["C", 0.5, 0.3333, 0.1227], ["C", 0.6667, 0.6667, 0.1227], ["C", 0.8333, 0.0, 0.1227], ["C", 0.6667, 0.1667, 0.1227], ["C", 0.8333, 0.5, 0.1227], ["C", 0.0, 0.8333, 0.1227], ["C", 0.0, 0.3333, 0.1227], ["Si", 0.1667, 0.6667, 0.1636], ["Si", 0.3333, 0.0, 0.1636], ["Si", 0.1667, 0.1667, 0.1636], ["Si", 0.3333, 0.5, 0.1636], ["Si", 0.5, 0.8333, 0.1636], ["Si", 0.5, 0.3333, 0.1636], ["Si", 0.6667, 0.6667, 0.1636], ["Si", 0.8333, 0.0, 0.1636], ["Si", 0.6667, 0.1667, 0.1636], ["Si", 0.8333, 0.5, 0.1636], ["Si", 0.0, 0.8333, 0.1636], ["Si", 0.0, 0.3333, 0.1636], ["C", 1.0, 0.5, 0.1771], ["C", 0.1667, 0.8333, 0.1771], ["C", 0.0, 0.0, 0.1771], ["C", 0.1667, 0.3333, 0.1771], ["C", 0.3333, 0.6667, 0.1771], ["C", 0.3333, 0.1667, 0.1771], ["C", 0.5, 0.5, 0.1771], ["C", 0.6667, 0.8333, 0.1771], ["C", 0.5, 1.0, 0.1771], ["C", 0.6667, 0.3333, 0.1771], ["C", 0.8333, 0.6667, 0.1771], ["C", 0.8333, 0.1667, 0.1771], ["Si", 1.0, 0.5, 0.2181], ["Si", 0.1667, 0.8333, 0.2181], ["Si", 0.0, 0.0, 0.2181], ["Si", 0.1667, 0.3333, 0.2181], ["Si", 0.3333, 0.6667, 0.2181], ["Si", 0.3333, 0.1667, 0.2181], ["Si", 0.5, 0.5, 0.2181], ["Si", 0.6667, 0.8333, 0.2181], ["Si", 0.5, 1.0, 0.2181], ["Si", 0.6667, 0.3333, 0.2181], ["Si", 0.8333, 0.6667, 0.2181], ["Si", 0.8333, 0.1667, 0.2181], ["C", 0.1667, 0.6667, 0.2317], ["C", 0.3333, 0.0, 0.2317], ["C", 0.1667, 0.1667, 0.2317], ["C", 0.3333, 0.5, 0.2317], ["C", 0.5, 0.8333, 0.2317], ["C", 0.5, 0.3333, 0.2317], ["C", 0.6667, 0.6667, 0.2317], ["C", 0.8333, 0.0, 0.2317], ["C", 0.6667, 0.1667, 0.2317], ["C", 0.8333, 0.5, 0.2317], ["C", 0.0, 0.8333, 0.2317], ["C", 0.0, 0.3333, 0.2317], ["H", 0.1667, 0.6667, 0.2549], ["H", 0.3333, 0.0, 0.2549], ["H", 0.1667, 0.1667, 0.2549], ["H", 0.3333, 0.5, 0.2549], ["H", 0.5, 0.8333, 0.2549], ["H", 0.5, 0.3333, 0.2549], ["H", 0.6667, 0.6667, 0.2549], ["H", 0.8333, 0.0, 0.2549], ["H", 0.6667, 0.1667, 0.2549], ["H", 0.8333, 0.5, 0.2549], ["H", 0.0, 0.8333, 0.2549], ["H", 0.0, 0.3333, 0.2549], ["O", 0.3536, 0.9883, 0.7209], ["Nd", 0.582, 0.1402, 0.7375], ["Nd", 0.7808, 0.0627, 0.8677], ["O", 0.6789, 0.3407, 0.964], ["Sc", 0.5174, 0.4026, 0.791], ["O", 0.659, 0.8516, 0.6288], ["O", 0.7271, 0.8944, 0.7852], ["O", 0.9941, 0.5746, 0.7452], ["O", 0.5281, 0.9047, 0.8988], ["Sc", 0.9584, 0.6869, 0.7773], ["O", 0.3021, 0.3145, 0.8033], ["O", 0.0136, 0.5196, 0.9656], ["O", 0.5141, 0.5162, 0.6291], ["O", 0.7672, 0.9501, 0.6834], ["Sc", 0.8827, 0.1097, 0.7929], ["Sc", 0.1927, 0.6797, 0.9397], ["O", 0.7487, 0.5894, 0.7875], ["Nd", 0.7201, 0.7281, 0.6619], ["O", 0.8164, 0.1605, 0.9644], ["O", 0.6606, 0.1706, 0.684], ["O", 0.175, 0.3339, 0.6307], ["Nd", 0.0429, 0.1367, 0.6664], ["O", 0.2087, 0.6333, 0.8548], ["Nd", 0.8187, 0.9311, 0.7336], ["Sc", 0.2534, 0.4696, 0.7896], ["O", 0.6755, 0.3372, 0.6305], ["O", 0.6631, 0.8416, 0.9637], ["O", 0.0671, 0.7874, 0.8144], ["O", 0.006, 0.3442, 0.6824], ["Nd", 0.1548, 0.0788, 0.822], ["O", 0.277, 0.6835, 0.7877], ["Sc", 0.4109, 0.008, 0.8836], ["O", 0.8422, 0.6661, 0.6279], ["O", 0.1666, 0.8237, 0.9647], ["O", 0.2772, 0.1669, 0.6875], ["Sc", 0.9796, 0.166, 0.9409], ["Nd", 0.007, 0.6856, 0.8764], ["O", 0.25, 0.4635, 0.7462], ["O", 0.2368, 0.8365, 0.9061], ["O", 0.4801, 0.9965, 0.7809], ["O", 0.0235, 0.8392, 0.7459], ["Nd", 0.7357, 0.7505, 0.8212], ["Nd", 0.755, 0.7541, 0.9232], ["O", 0.7614, 0.5371, 0.9057], ["Nd", 0.4906, 0.3434, 0.6609], ["O", 0.4924, 0.8537, 0.832], ["Nd", 0.2499, 0.5327, 0.6636], ["Sc", 0.632, 0.982, 0.94], ["O", 0.3395, 0.5558, 0.8991], ["O", 0.0481, 0.0761, 0.7801], ["O", 0.5043, 0.7866, 0.7403], ["Sc", 0.8377, 0.4888, 0.942], ["Sc", 0.834, 0.3434, 0.6605], ["O", 0.3361, 0.6793, 0.6278], ["Nd", 0.2625, 0.7502, 0.7353], ["Nd", 0.1809, 0.9955, 0.9308], ["O", 0.8373, 0.6601, 0.963], ["Sc", 0.9057, 0.371, 0.8264], ["O", 0.4622, 0.5328, 0.6857], ["Nd", 0.2156, 0.1103, 0.7378], ["Nd", 0.5042, 0.5594, 0.7331], ["O", 0.9121, 0.0053, 0.833], ["Nd", 0.3514, 0.378, 0.931], ["Sc", 0.5089, 0.8142, 0.7847], ["O", 0.0335, 0.5322, 0.9104], ["O", 0.9992, 0.5001, 0.6303], ["O", 0.1144, 0.267, 0.9079], ["O", 0.5132, 0.5172, 0.964], ["O", 0.4934, 0.997, 0.6309], ["O", 0.9982, 0.0083, 0.9633], ["O", 0.8366, 0.4962, 0.8461], ["O", 0.4864, 0.3115, 0.7511], ["O", 0.7571, 0.1649, 0.818], ["Sc", 0.5384, 0.0897, 0.8211], ["O", 0.1617, 0.8276, 0.6278], ["O", 0.3357, 0.1601, 0.6298], ["Sc", 0.0036, 0.6732, 0.6527], ["O", 0.61, 0.1553, 0.8664], ["O", 0.1846, 0.7052, 0.6864], ["O", 0.9721, 0.8517, 0.9012], ["O", 0.8475, 0.5184, 0.6813], ["Sc", 0.9262, 0.6793, 0.7129], ["Sc", 0.1276, 0.4421, 0.8865], ["O", 0.0318, 0.1353, 0.7192], ["O", 0.4943, 0.0028, 0.9644], ["O", 0.9653, 0.3074, 0.8603], ["O", 0.7439, 0.6909, 0.7164], ["O", 0.3285, 0.9841, 0.8423], ["O", 0.9846, 0.9851, 0.6288], ["O", 0.0018, 0.8242, 0.6805], ["O", 0.4909, 0.5984, 0.7928], ["O", 0.6338, 0.7209, 0.8683], ["O", 0.1575, 0.3248, 0.9648], ["Nd", 0.003, 0.3447, 0.7327], ["O", 0.331, 0.6646, 0.9643], ["Sc", 0.2597, 0.781, 0.8236], ["Sc", 0.6648, 0.0173, 0.655], ["Sc", 0.4487, 0.7265, 0.8724], ["O", 0.8298, 0.1708, 0.6313], ["O", 0.8127, 0.0195, 0.9156], ["O", 0.0293, 0.3524, 0.7946], ["O", 0.801, 0.1422, 0.7521], ["Nd", 0.6145, 0.3697, 0.8691], ["Nd", 0.2964, 0.9687, 0.6667], ["O", 0.3869, 0.1718, 0.8988], ["O", 0.5442, 0.2835, 0.8201], ["O", 0.3252, 0.18, 0.9643]]}, "structure_after_r2scan": {"lattice_angstrom": [[9.228, 5.328, 0.0], [-9.228, 5.328, 0.0], [0.0, 0.0, 46.185]], "sites_fractional": [["Si", 0.9992, 0.4985, 0.5938], ["Si", 0.1647, 0.8312, 0.592], ["Si", 0.9964, 0.9955, 0.5938], ["Si", 0.1671, 0.3301, 0.5947], ["Si", 0.3333, 0.6672, 0.593], ["Si", 0.3309, 0.1621, 0.5938], ["Si", 0.5009, 0.5014, 0.5934], ["Si", 0.663, 0.8361, 0.5926], ["Si", 0.4944, 0.9963, 0.5945], ["Si", 0.666, 0.3326, 0.5946], ["Si", 0.8325, 0.6668, 0.5925], ["Si", 0.8316, 0.1658, 0.5944], ["C", 0.1645, 0.664, 0.5796], ["C", 0.3316, 0.9979, 0.5797], ["C", 0.165, 0.1638, 0.5805], ["C", 0.3322, 0.4981, 0.5803], ["C", 0.4975, 0.8339, 0.5792], ["C", 0.499, 0.332, 0.5807], ["C", 0.6665, 0.6689, 0.58], ["C", 0.8322, 0.001, 0.58], ["C", 0.6643, 0.1648, 0.5811], ["C", 0.8322, 0.4985, 0.5803], ["C", 0.9986, 0.8317, 0.5792], ["C", 0.9995, 0.3317, 0.5812], ["Si", 0.166, 0.6658, 0.5388], ["Si", 0.3333, 0.9997, 0.5389], ["Si", 0.1664, 0.1662, 0.5393], ["Si", 0.3329, 0.4992, 0.5392], ["Si", 0.4995, 0.8338, 0.5387], ["Si", 0.4998, 0.3329, 0.5394], ["Si", 0.6665, 0.6672, 0.5389], ["Si", 0.8332, 0.0006, 0.5391], ["Si", 0.6661, 0.166, 0.5395], ["Si", 0.8332, 0.4996, 0.5391], ["Si", 0.9997, 0.8331, 0.5386], ["Si", 0.9999, 0.3329, 0.5394], ["C", 0.1667, 0.5, 0.5253], ["C", 0.3333, 0.8333, 0.5253], ["C", 0.1667, 1.0, 0.5253], ["C", 0.3333, 0.3333, 0.5253], ["C", 0.5, 0.6667, 0.5253], ["C", 0.5, 0.1667, 0.5253], ["C", 0.6667, 0.5, 0.5253], ["C", 0.8333, 0.8333, 0.5253], ["C", 0.6667, 1.0, 0.5253], ["C", 0.8333, 0.3333, 0.5253], ["C", 0.0, 0.6667, 0.5253], ["C", 0.0, 0.1667, 0.5253], ["Si", 0.1667, 0.5, 0.4843], ["Si", 0.3333, 0.8333, 0.4843], ["Si", 0.1667, 1.0, 0.4843], ["Si", 0.3333, 0.3333, 0.4843], ["Si", 0.5, 0.6667, 0.4843], ["Si", 0.5, 0.1667, 0.4843], ["Si", 0.6667, 0.5, 0.4843], ["Si", 0.8333, 0.8333, 0.4843], ["Si", 0.6667, 1.0, 0.4843], ["Si", 0.8333, 0.3333, 0.4843], ["Si", 0.0, 0.6667, 0.4843], ["Si", 0.0, 0.1667, 0.4843], ["C", 0.1667, 0.6667, 0.4707], ["C", 0.3333, 0.0, 0.4707], ["C", 0.1667, 0.1667, 0.4707], ["C", 0.3333, 0.5, 0.4707], ["C", 0.5, 0.8333, 0.4707], ["C", 0.5, 0.3333, 0.4707], ["C", 0.6667, 0.6667, 0.4707], ["C", 0.8333, 0.0, 0.4707], ["C", 0.6667, 0.1667, 0.4707], ["C", 0.8333, 0.5, 0.4707], ["C", 0.0, 0.8333, 0.4707], ["C", 0.0, 0.3333, 0.4707], ["Si", 0.1667, 0.6667, 0.4298], ["Si", 0.3333, 0.0, 0.4298], ["Si", 0.1667, 0.1667, 0.4298], ["Si", 0.3333, 0.5, 0.4298], ["Si", 0.5, 0.8333, 0.4298], ["Si", 0.5, 0.3333, 0.4298], ["Si", 0.6667, 0.6667, 0.4298], ["Si", 0.8333, 0.0, 0.4298], ["Si", 0.6667, 0.1667, 0.4298], ["Si", 0.8333, 0.5, 0.4298], ["Si", 0.0, 0.8333, 0.4298], ["Si", 0.0, 0.3333, 0.4298], ["C", 1.0, 0.5, 0.4163], ["C", 0.1667, 0.8333, 0.4163], ["C", 0.0, 0.0, 0.4163], ["C", 0.1667, 0.3333, 0.4163], ["C", 0.3333, 0.6667, 0.4163], ["C", 0.3333, 0.1667, 0.4163], ["C", 0.5, 0.5, 0.4163], ["C", 0.6667, 0.8333, 0.4163], ["C", 0.5, 1.0, 0.4163], ["C", 0.6667, 0.3333, 0.4163], ["C", 0.8333, 0.6667, 0.4163], ["C", 0.8333, 0.1667, 0.4163], ["Si", 1.0, 0.5, 0.3753], ["Si", 0.1667, 0.8333, 0.3753], ["Si", 0.0, 0.0, 0.3753], ["Si", 0.1667, 0.3333, 0.3753], ["Si", 0.3333, 0.6667, 0.3753], ["Si", 0.3333, 0.1667, 0.3753], ["Si", 0.5, 0.5, 0.3753], ["Si", 0.6667, 0.8333, 0.3753], ["Si", 0.5, 1.0, 0.3753], ["Si", 0.6667, 0.3333, 0.3753], ["Si", 0.8333, 0.6667, 0.3753], ["Si", 0.8333, 0.1667, 0.3753], ["C", 0.1667, 0.6667, 0.3616], ["C", 0.3333, 0.0, 0.3616], ["C", 0.1667, 0.1667, 0.3616], ["C", 0.3333, 0.5, 0.3616], ["C", 0.5, 0.8333, 0.3616], ["C", 0.5, 0.3333, 0.3616], ["C", 0.6667, 0.6667, 0.3616], ["C", 0.8333, 0.0, 0.3616], ["C", 0.6667, 0.1667, 0.3616], ["C", 0.8333, 0.5, 0.3616], ["C", 0.0, 0.8333, 0.3616], ["C", 0.0, 0.3333, 0.3616], ["H", 0.1667, 0.6667, 0.3385], ["H", 0.3333, 0.0, 0.3385], ["H", 0.1667, 0.1667, 0.3385], ["H", 0.3333, 0.5, 0.3385], ["H", 0.5, 0.8333, 0.3385], ["H", 0.5, 0.3333, 0.3385], ["H", 0.6667, 0.6667, 0.3385], ["H", 0.8333, 0.0, 0.3385], ["H", 0.6667, 0.1667, 0.3385], ["H", 0.8333, 0.5, 0.3385], ["H", 0.0, 0.8333, 0.3385], ["H", 0.0, 0.3333, 0.3385], ["Si", 0.0038, 0.5029, 0.0011], ["Si", 0.1681, 0.8325, 0.0004], ["Si", 0.0018, 0.0007, 0.9993], ["Si", 0.169, 0.3344, 0.0001], ["Si", 0.3365, 0.6663, 0.9997], ["Si", 0.3337, 0.1698, 0.9991], ["Si", 0.5045, 0.504, 0.9991], ["Si", 0.6675, 0.8339, 0.9994], ["Si", 0.4987, 0.0001, 0.9992], ["Si", 0.6654, 0.3316, 0.9997], ["Si", 0.8346, 0.6666, 0.9995], ["Si", 0.8306, 0.1671, 0.0002], ["C", 0.1702, 0.668, 0.0141], ["C", 0.3333, 0.0017, 0.0128], ["C", 0.1666, 0.1666, 0.0135], ["C", 0.3358, 0.5004, 0.0133], ["C", 0.5014, 0.8342, 0.0131], ["C", 0.5009, 0.3349, 0.013], ["C", 0.6699, 0.6694, 0.0131], ["C", 0.8347, 0.001, 0.0128], ["C", 0.6651, 0.166, 0.0136], ["C", 0.8339, 0.5, 0.0134], ["C", 0.0009, 0.8337, 0.0127], ["C", 0.0003, 0.3335, 0.0131], ["Si", 0.1676, 0.667, 0.0547], ["Si", 0.3335, 0.0005, 0.0541], ["Si", 0.1666, 0.1664, 0.0543], ["Si", 0.3338, 0.5, 0.0542], ["Si", 0.5002, 0.8334, 0.0541], ["Si", 0.4999, 0.3335, 0.0541], ["Si", 0.6672, 0.6671, 0.0542], ["Si", 0.8336, 0.0, 0.0542], ["Si", 0.6661, 0.1664, 0.0544], ["Si", 0.8331, 0.4999, 0.0544], ["Si", 0.9999, 0.8335, 0.0542], ["Si", 0.9999, 0.3331, 0.0544], ["C", 0.1667, 0.5, 0.068], ["C", 0.3333, 0.8333, 0.068], ["C", 0.1667, 1.0, 0.068], ["C", 0.3333, 0.3333, 0.068], ["C", 0.5, 0.6667, 0.068], ["C", 0.5, 0.1667, 0.068], ["C", 0.6667, 0.5, 0.068], ["C", 0.8333, 0.8333, 0.068], ["C", 0.6667, 1.0, 0.068], ["C", 0.8333, 0.3333, 0.068], ["C", 0.0, 0.6667, 0.068], ["C", 0.0, 0.1667, 0.068], ["Si", 0.1667, 0.5, 0.109], ["Si", 0.3333, 0.8333, 0.109], ["Si", 0.1667, 1.0, 0.109], ["Si", 0.3333, 0.3333, 0.109], ["Si", 0.5, 0.6667, 0.109], ["Si", 0.5, 0.1667, 0.109], ["Si", 0.6667, 0.5, 0.109], ["Si", 0.8333, 0.8333, 0.109], ["Si", 0.6667, 1.0, 0.109], ["Si", 0.8333, 0.3333, 0.109], ["Si", 0.0, 0.6667, 0.109], ["Si", 0.0, 0.1667, 0.109], ["C", 0.1667, 0.6667, 0.1227], ["C", 0.3333, 0.0, 0.1227], ["C", 0.1667, 0.1667, 0.1227], ["C", 0.3333, 0.5, 0.1227], ["C", 0.5, 0.8333, 0.1227], ["C", 0.5, 0.3333, 0.1227], ["C", 0.6667, 0.6667, 0.1227], ["C", 0.8333, 0.0, 0.1227], ["C", 0.6667, 0.1667, 0.1227], ["C", 0.8333, 0.5, 0.1227], ["C", 0.0, 0.8333, 0.1227], ["C", 0.0, 0.3333, 0.1227], ["Si", 0.1667, 0.6667, 0.1636], ["Si", 0.3333, 0.0, 0.1636], ["Si", 0.1667, 0.1667, 0.1636], ["Si", 0.3333, 0.5, 0.1636], ["Si", 0.5, 0.8333, 0.1636], ["Si", 0.5, 0.3333, 0.1636], ["Si", 0.6667, 0.6667, 0.1636], ["Si", 0.8333, 0.0, 0.1636], ["Si", 0.6667, 0.1667, 0.1636], ["Si", 0.8333, 0.5, 0.1636], ["Si", 0.0, 0.8333, 0.1636], ["Si", 0.0, 0.3333, 0.1636], ["C", 1.0, 0.5, 0.1771], ["C", 0.1667, 0.8333, 0.1771], ["C", 0.0, 0.0, 0.1771], ["C", 0.1667, 0.3333, 0.1771], ["C", 0.3333, 0.6667, 0.1771], ["C", 0.3333, 0.1667, 0.1771], ["C", 0.5, 0.5, 0.1771], ["C", 0.6667, 0.8333, 0.1771], ["C", 0.5, 1.0, 0.1771], ["C", 0.6667, 0.3333, 0.1771], ["C", 0.8333, 0.6667, 0.1771], ["C", 0.8333, 0.1667, 0.1771], ["Si", 1.0, 0.5, 0.2181], ["Si", 0.1667, 0.8333, 0.2181], ["Si", 0.0, 0.0, 0.2181], ["Si", 0.1667, 0.3333, 0.2181], ["Si", 0.3333, 0.6667, 0.2181], ["Si", 0.3333, 0.1667, 0.2181], ["Si", 0.5, 0.5, 0.2181], ["Si", 0.6667, 0.8333, 0.2181], ["Si", 0.5, 1.0, 0.2181], ["Si", 0.6667, 0.3333, 0.2181], ["Si", 0.8333, 0.6667, 0.2181], ["Si", 0.8333, 0.1667, 0.2181], ["C", 0.1667, 0.6667, 0.2317], ["C", 0.3333, 0.0, 0.2317], ["C", 0.1667, 0.1667, 0.2317], ["C", 0.3333, 0.5, 0.2317], ["C", 0.5, 0.8333, 0.2317], ["C", 0.5, 0.3333, 0.2317], ["C", 0.6667, 0.6667, 0.2317], ["C", 0.8333, 0.0, 0.2317], ["C", 0.6667, 0.1667, 0.2317], ["C", 0.8333, 0.5, 0.2317], ["C", 0.0, 0.8333, 0.2317], ["C", 0.0, 0.3333, 0.2317], ["H", 0.1667, 0.6667, 0.2549], ["H", 0.3333, 0.0, 0.2549], ["H", 0.1667, 0.1667, 0.2549], ["H", 0.3333, 0.5, 0.2549], ["H", 0.5, 0.8333, 0.2549], ["H", 0.5, 0.3333, 0.2549], ["H", 0.6667, 0.6667, 0.2549], ["H", 0.8333, 0.0, 0.2549], ["H", 0.6667, 0.1667, 0.2549], ["H", 0.8333, 0.5, 0.2549], ["H", 0.0, 0.8333, 0.2549], ["H", 0.0, 0.3333, 0.2549], ["O", 0.3395, 0.9712, 0.7225], ["Nd", 0.5682, 0.1345, 0.7379], ["Nd", 0.7963, 0.0562, 0.8672], ["O", 0.672, 0.3336, 0.9643], ["Sc", 0.523, 0.4009, 0.792], ["O", 0.6563, 0.8491, 0.6281], ["O", 0.7332, 0.8964, 0.7823], ["O", 0.0024, 0.5906, 0.743], ["O", 0.542, 0.8962, 0.899], ["Sc", 0.9567, 0.6938, 0.7757], ["O", 0.3107, 0.3182, 0.8047], ["O", 0.0113, 0.5166, 0.9654], ["O", 0.5129, 0.5096, 0.6289], ["O", 0.7577, 0.9409, 0.6814], ["Sc", 0.8844, 0.1151, 0.7908], ["Sc", 0.192, 0.6749, 0.9409], ["O", 0.757, 0.5913, 0.7922], ["Nd", 0.691, 0.7094, 0.6604], ["O", 0.8228, 0.16, 0.964], ["O", 0.6466, 0.1672, 0.6837], ["O", 0.1676, 0.3247, 0.6305], ["Nd", 0.0313, 0.1325, 0.6649], ["O", 0.1475, 0.5926, 0.8462], ["Nd", 0.7978, 0.9209, 0.7309], ["Sc", 0.2551, 0.4626, 0.7867], ["O", 0.6704, 0.3345, 0.6305], ["O", 0.671, 0.8399, 0.9632], ["O", 0.0984, 0.818, 0.8068], ["O", 0.0012, 0.3402, 0.6815], ["Nd", 0.1534, 0.0728, 0.8171], ["O", 0.2851, 0.6779, 0.7855], ["Sc", 0.4216, 0.995, 0.885], ["O", 0.836, 0.6683, 0.6285], ["O", 0.1675, 0.8237, 0.9645], ["O", 0.2681, 0.1572, 0.6861], ["Sc", 0.9906, 0.1651, 0.9418], ["Nd", 0.0045, 0.6619, 0.8794], ["O", 0.246, 0.465, 0.7425], ["O", 0.2445, 0.8272, 0.9062], ["O", 0.4949, 0.9942, 0.7824], ["O", 0.9804, 0.838, 0.745], ["Nd", 0.7276, 0.7568, 0.8202], ["Nd", 0.7775, 0.7655, 0.9238], ["O", 0.7685, 0.5325, 0.9062], ["Nd", 0.4797, 0.3289, 0.6594], ["O", 0.5168, 0.803, 0.8308], ["Nd", 0.2441, 0.5217, 0.6622], ["Sc", 0.6442, 0.9828, 0.9404], ["O", 0.3622, 0.5318, 0.8916], ["O", 0.0638, 0.0984, 0.7765], ["O", 0.511, 0.7782, 0.738], ["Sc", 0.8313, 0.4854, 0.9442], ["Sc", 0.8273, 0.3408, 0.66], ["O", 0.3376, 0.6744, 0.6277], ["Nd", 0.2668, 0.7316, 0.7322], ["Nd", 0.1903, 0.9898, 0.9303], ["O", 0.8366, 0.6596, 0.9634], ["Sc", 0.9473, 0.3867, 0.8298], ["O", 0.4511, 0.5199, 0.6836], ["Nd", 0.1843, 0.0767, 0.7336], ["Nd", 0.4971, 0.5453, 0.7314], ["O", 0.9181, 0.9973, 0.8301], ["Nd", 0.3619, 0.3654, 0.9322], ["Sc", 0.5128, 0.8059, 0.7824], ["O", 0.0527, 0.522, 0.9098], ["O", 0.995, 0.4975, 0.6302], ["O", 0.1317, 0.2566, 0.9093], ["O", 0.514, 0.5152, 0.964], ["O", 0.487, 0.9919, 0.6306], ["O", 0.0047, 0.003, 0.9627], ["O", 0.8422, 0.4778, 0.8485], ["O", 0.4976, 0.3127, 0.7517], ["O", 0.7745, 0.1694, 0.8195], ["Sc", 0.5567, 0.096, 0.8216], ["O", 0.1593, 0.8252, 0.6276], ["O", 0.3333, 0.1527, 0.6293], ["Sc", 0.9981, 0.6718, 0.6513], ["O", 0.6248, 0.1439, 0.8678], ["O", 0.2121, 0.7022, 0.6845], ["O", 0.9889, 0.8484, 0.9021], ["O", 0.8459, 0.5194, 0.6805], ["Sc", 0.916, 0.6772, 0.7119], ["Sc", 0.143, 0.4246, 0.8869], ["O", 0.0143, 0.1238, 0.7166], ["O", 0.5014, 0.9993, 0.9638], ["O", 0.9878, 0.2872, 0.8608], ["O", 0.7288, 0.6838, 0.7126], ["O", 0.3553, 0.957, 0.8431], ["O", 0.9852, 0.9829, 0.6286], ["O", 0.0297, 0.8251, 0.6824], ["O", 0.4944, 0.5863, 0.7857], ["O", 0.6818, 0.7452, 0.8716], ["O", 0.1665, 0.3274, 0.9646], ["Nd", 0.9994, 0.3328, 0.731], ["O", 0.3339, 0.6632, 0.9642], ["Sc", 0.2524, 0.7672, 0.8207], ["Sc", 0.6572, 0.0121, 0.6543], ["Sc", 0.4893, 0.7248, 0.873], ["O", 0.8259, 0.1669, 0.6314], ["O", 0.8263, 0.0205, 0.9152], ["O", 0.0339, 0.3519, 0.792], ["O", 0.7936, 0.1438, 0.7505], ["Nd", 0.6231, 0.3525, 0.8707], ["Nd", 0.2905, 0.9586, 0.6663], ["O", 0.3986, 0.1634, 0.8993], ["O", 0.5435, 0.2759, 0.8223], ["O", 0.3273, 0.1757, 0.9636]]}, "definitions": "The barrier for holes is the channel's valence edge less the insulator's, and that for electrons is the insulator's conduction edge less the channel's. By our own rule, the glass's valence edge passes over one filled level for every 20 anions, which in oxides usually puts it 0.2 to 0.7 eV under the highest, and with nitrogen can put it further. Its conduction edge passes over up to as many empty levels that are spread over fewer than ten atoms.", "run_times": ["r²SCAN and HSE06 on the channel's crystal in our DFT code (8 atoms): 8 s on 16 vCPUs (Intel Xeon).", "melt, quench and vibrations of the glass with PET-MAD, 6 runs (100 atoms): 2,525 to 7,124 s each on 4 vCPUs (AMD EPYC).", "r²SCAN relaxation of the glass in our DFT code, 6 runs (100 atoms): 123 to 867 s each on 16 vCPUs (AMD EPYC, Intel Xeon).", "levels of the glass in our DFT code, once with HSE06 and twice with dielectric-dependent PBE0, 6 runs (100 atoms): 252 to 1,923 s each on 16 vCPUs (AMD EPYC).", "melt and quench of the insulator on the channel with PET-MAD, 10 runs (275 atoms): 796 to 2,896 s each on 16 vCPUs (AMD EPYC, Intel Xeon).", "r²SCAN relaxation of the stack in our DFT code, 10 runs (371 atoms): 306 to 599 s each on 16 vCPUs (Intel Xeon)."]}